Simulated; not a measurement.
{"formula": "Cs2Co3RhF12", "space_group": "C2/m", "property": "a calculation that gave no result", "of": {"calculation": "magnetocrystalline anisotropy", "settings": {"functional": "r2SCAN", "self-consistent": false}}, "method": {"name": "magnetocrystalline anisotropy, for the crystal as relaxed in r²SCAN+U (U = 2.3 eV on Co)", "program": "dft"}, "notes": ["The remaining notes are on the crystal's structure and ground state.", "r²SCAN+U can choose the wrong magnetic order, or give one to a crystal that really has none.", "With a U, an order of the d orbitals can distort a crystal far more than it really does."], "caution": "The crystal's structure or ground state is in some doubt; see the notes after the results.", "structure": {"cell": {"a": 12.696, "b": 7.328, "c": 7.405, "beta": 125.09}, "sites": [["Cs", "4i", 0.3789, 0, 0.64], ["Co", "2a", 0, 0, 0], ["Co", "4e", 0.25, 0.25, 0], ["Rh", "2c", 0, 0, 0.5], ["F", "4i", 0.0702, 0, 0.3222], ["F", "4i", 0.3165, 0, 0.0632], ["F", "8j", 0.1233, 0.1936, 0.0676], ["F", "8j", 0.125, 0.1969, 0.6719]], "relaxed_in": "r²SCAN+U (U = 2.3 eV on Co)", "starting_structure": "a calculated one from the Alexandria database"}, "ground_state": {"method": "r²SCAN+U", "program": "dft", "energy_above_hull_meV_per_atom": 7, "magnetic_order": "ferrimagnetic", "kind_of_order_is_decided_in_this_method": false}, "notes_on_the_results": {"notes": ["The anisotropy is not settled, since the spins' response to spin–orbit coupling comes out unstable. An unstable response may be the method's fault, or the calculated collinear order may be no minimum.", "The remaining notes are on the crystal's structure and ground state.", "The crystal's structure is within 0.1 Å of space group R-3m.", "The crystal's relaxation began in space group R-3m with 18 atoms in the primitive cell, and didn't keep that symmetry.", "The magnetic order is undecided, since the lowest states are too close to rank with confidence.", "The ground state's Fermi level lies about 0.2 eV below a gap of about 2.0 eV, with 1 hole between them for every 18 atoms.", "The crystal comes out as a metal with its U, which suits insulators: a U favours moments, and an order of charges or orbitals that would open a gap can be missed."]}, "run_times": {"this_calculation": ["r²SCAN single point with force-theorem magnetic anisotropy, stopped by an error, 3 runs (18 atoms, 5×5×5 k-mesh, spin-polarised): 2.0 to 8.4 min each on 16 vCPUs (Intel Xeon), summing to 14 min."]}}